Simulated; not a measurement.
{"formula": "Y2AgIn2", "space_group": "C2/m", "property": "plasma frequency and Fermi velocity", "method": {"name": "r²SCAN", "program": "The DFT code and BoltzTraP2 26.3.1", "known_error": "In our tests on 28 metals, its plasma frequencies missed the measured ones by 13% in the median and were mostly too high, most of all in the magnets Fe and FeSn, at 1.7 and 2.6 times the measured."}, "notes": ["BoltzTraP2 interpolated the bands from 1713 irreducible k-points. The sums over the Fermi surface are at 300 K, without spin–orbit coupling. The plasma frequency is Drude's, unscreened. All electrons are taken to have one mean free path λ, which isn't calculated. Correlations that make electrons heavier are left out."], "structure": {"cell": {"a": 11.152, "b": 4.663, "c": 10.969, "beta": 116.33}, "sites": [["Y", "4i", 0.0162, 0, 0.3336], ["Y", "4i", 0.1771, 0, 0.1033], ["Ag", "4i", 0.2797, 0, 0.6609], ["In", "4i", 0.3564, 0, 0.431], ["In", "4i", 0.4669, 0, 0.1158]], "relaxed_in": "r²SCAN", "starting_structure": "a calculated one from the Alexandria database"}, "values": {"plasma_frequency_eV": 2.79, "rms_fermi_velocity_1e5_m_per_s": 3.79, "resistivity_times_mean_free_path_1e-16_ohm_m2": 25.9, "lowest_plasma_frequency_eV": 2.12, "highest_plasma_frequency_eV": 3.28, "resistivity_times_mean_free_path_along_best_axis_1e-16_ohm_m2": 19.4, "resistivity_times_mean_free_path_along_worst_axis_1e-16_ohm_m2": 41.6}, "ground_state": {"method": "r²SCAN", "program": "dft", "energy_above_hull_meV_per_atom": 22, "magnetic_order": "none"}, "notes_on_the_results": {"notes": ["The plasma frequency is 3.28 eV along b, 2.85 along [10−1] and 2.12 at 2° from [101], with a root mean square of 2.79. On their own k-mesh, these sums have 0.53 states per eV and atom at the Fermi level.", "The resistivity times λ is 19.4 × 10⁻¹⁶ Ω m² along b, 25.0 along [10−1] and 41.6 at 2° from [101], with a harmonic mean of 25.9."]}, "run_times": {"this_property": ["r²SCAN single point with band energies, 8 runs (10 atoms, 200 k-points): from 9 s (bands at 86 k-points) to 51 s (bands at 856 k-points) on 16 vCPUs (Intel Xeon), summing to 3.9 min.", "BoltzTraP2, band interpolation and Boltzmann transport, 4 runs (10 atoms, 8 bands): from 3 s (86 irreducible k-points) to 14 s (1,713 irreducible k-points) on 4 vCPUs (AMD EPYC), summing to 27 s.", "Together these used 65 vCPU-minutes."]}}